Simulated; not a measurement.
{"reaction": "[TiF₂(OH)₃(H₂O)]⁻ + e⁻ ⇌ [TiF₂(OH)₃(H₂O)]²⁻", "what": "Reduction of Ti(IV) with 2 × fluoride, at a net charge of −1, to Ti(III), with no proton", "ligand": {"name": "fluoride", "as_a_neutral_molecule": "HF", "SMILES_without_its_movable_protons,_and_with_its_donors_numbered": "[F-:1]"}, "about": "An equilibrium in water at 25 °C and infinite dilution, of the sort that decides what wet etches, cleans and polishes dissolve and keep in solution. A complex here has one central atom, and is given in its lowest form found, with whatever number of bound waters that has. Ions and ligands are crossed to fill series, so many of these species would really precipitate, polymerise or react further, or form too slowly to be seen, and none of that is considered.", "series": ["Reduction of M(IV) with 2 × fluoride, at a net charge of −1, to M(III), with no proton", "Reduction of Ti(IV) with 2 × L, at a net charge of −1, to Ti(III), with no proton", "Reduction of Ti(IV) with n × fluoride, at a net charge of −1, to Ti(III), with no proton", "Reduction of Ti(IV) with 2 × fluoride, at a net charge of q, to Ti(III), with no proton"], "method": {"solvent": "There are two models of the water, both inside a continuum. The fuller one gives each solute 12 explicit outer waters, beyond any that are bound to its centre. The other has no outer waters. The continuum has no hydrogen bonds, and hydrates small or highly charged ions too weakly, so without outer waters a reaction that neutralises charge is often too favourable by many powers of ten.", "structures": "The learned potential OrbMol-v2, with a cheap continuum and corrections from DFT, searched the number of bound waters, the donors, the protons' places, the shape and the conformation. The lowest forms were then relaxed in B3LYP-D4 by PySCF, in C-PCM water with SMD's radii, with def2-SVP on H to F, def2-TZVP on heavier atoms (less the main groups' f functions), and diffuse functions on N, chalcogens and halogens. They were ranked by their free energy in ωB97M-V, the main method, less 8 kJ/mol for each bound water, which is our estimate of its gain from outer waters. The lowest was given outer waters, as were any close second and any likely form with one or two more bound waters, which may last only among outer ones. The lowest of those was then taken, by that method and the potential's vibrations, or by DFT's own where those were in doubt. It's used in every method. The model with no outer waters uses the form from which that cluster was begun, which needn't be its own lowest. Except under its clusters, a species is described below as it is with no outer waters.", "outer_waters": "The learned potential searched about 250 arrangements of the outer waters on that form, and B3LYP-D4 relaxed the whole of the likeliest cluster in which the solute keeps its protons and ligands. Its vibrations are from one-sided differences of DFT's forces, less the potential's estimate of their anharmonic error. A solute X has the chemical potential of X(H₂O)₁₂, less that of (H₂O)₁₂ at a twelfth of the liquid's concentration. One minimum so stands for the liquid's many arrangements. Bound waters may come off as it relaxes, which leaves more than 12 outer ones, and those further ones are subtracted at water's own chemical potential. The solute's conformation isn't searched again among the waters, so it may keep an inner hydrogen bond that they would really open. A free ligand, or an ion with only water's ligands, usually has the mean of two or three independent searches. Any CCSD(T) value with outer waters is ωB97M-V's, plus what CCSD(T) changes in the reaction without them, in which each proton is for this counted as H₃O⁺ less H₂O. There is none if a species has another form among the waters.", "free_energies": "All methods share the terms for nuclear motion: a rigid rotor with B3LYP-D4's unscaled harmonic vibrations, from differences of its forces, with Grimme's free-rotor entropy for modes under about 100 cm⁻¹. Small imaginary wavenumbers, which waters' nearly free turns often give, count as real. The terms include the spin's multiplicity and the symmetry number, which for a complex and its clusters is that of its donors on the nearest ideal polyhedron, halved if it's chiral and its ligand isn't. A linear complex has the whole molecule's, if that is larger. Other forms, conformers and orbital degeneracy aren't counted. Solutes are at 1 mol/L, and water is the pure liquid.", "stand_ins": "So it searched again, with a closed-shell element standing in for the centre, for the forms and outer waters of [TiF₂(OH)₃(H₂O)]⁻, and for the forms and outer waters of [TiF₂(OH)₃(H₂O)]²⁻. DFT relaxed both results with the real element, and the second was taken if it was clearly lower or a new form.", "energies": "Final energies are single points by PySCF, in the def2-TZVPD basis with density fitting, in SMD's continuum of water at 25 °C, with SMD18's radii for Br and I and at least 2 Å for each metal. Elements past Kr have def2's scalar-relativistic core potentials, and there is no other relativity, no spin–orbit coupling and no counterpoise correction. The second continuum is C-PCM, with 1.2 times the van der Waals radii (1.32 Å for H, and at least 2.4 Å for metals) and no surface tensions. The values in a vacuum are on the same structures. There most ions with two or more negative charges don't bind their last electrons, which only the basis holds in. Open shells are unrestricted. Several fillings of the centre's open shell were tried where its levels lie close.", "water": "With outer waters, a water molecule's chemical potential is the step from (H₂O)₁₂ to (H₂O)₁₃, by the means of about 16 searches of each. Without them, it's that of one molecule in the continuum, at 55.34 mol/L.", "protons": "With outer waters, the proton's chemical potential is calculated, as the step from (H₂O)₁₂ to H⁺(H₂O)₁₂. Without them it isn't calculated: its hydration free energy is −1112.5 kJ/mol, which Tissandier and colleagues derived from measurements (as given by Kelly, Cramer and Truhlar, J. Phys. Chem. B 111, 408).", "electrons": "The electron is at the standard hydrogen electrode, with H₂ gas at 1 bar calculated in the same method.", "properties": "Charges, spins and Wiberg's bond orders are of ωB97M-V's orbitals in SMD, in intrinsic atomic orbitals that are built on the free atoms' Hartree–Fock orbitals. The frontier levels are that calculation's too, where the lowest empty one is often a diffuse state, and the dipole is about the centre of mass.", "tests": "Of 464 species that were searched again with twice the starts, 13 came out over 14 kJ/mol lower with outer waters, which is 2.5 powers of ten in a constant, and 13 as much higher. The largest fall was 25 kJ/mol. Of 925 searches of outer waters on ions that had several, 1 ended over 25 kJ/mol above their middle one, or the lower of two. Such a stray is left out, but wouldn't be noticed in a complex with a ligand, which nearly always has only one. In 189 reactions with no outer waters, ωB97M-V/def2-QZVPPD was 2.9 kJ/mol from the main method on average (4.2% of their free energies' mean size). In 189 reactions with no outer waters, ωB97M-V by Psi4 was 0.9 kJ/mol from the main method on average (1.3% of their free energies' mean size).", "runs": "The runs below include those on rival forms, whose warnings needn't apply to the forms that are used."}, "results": [{"model": "with 12 outer waters", "equation": "[TiF₂(OH)₃(H₂O)]⁻ + e⁻ ⇌ [TiF₂(OH)₃(H₂O)]²⁻", "known_error": "Against 76 potentials that were measured, or follow from measured constants, ωB97M-V's values with 12 outer waters were 0.20 V off on average (34% of their mean size), with a mean error of +0.12. The other methods' average misses were: PBE0-D3(BJ) 0.19, r²SCAN-D4 0.31, CCSD(T) 0.08 (on 12). Between like-charged cases that differ only in the ion or the ligand, the 104 changes were off by 35% of their measured mean size, and 96% of the 83 of 0.2 V or more had the right sign. Within one oxidation state, the 46 changes were off by 14% of their measured mean size, and 100% of the 35 of 0.2 V or more had the right sign. The check of ωB97M-V, whose marks were 0.3 V, 50% and 85%, was passed. For the 4 with this case's charges, the mean error was +0.44. Too few have this ion or this ligand to give an error for those.", "scatter": "Independent searches of one solute's outer waters scatter by about 6 kJ/mol, which here is a standard deviation of about 0.08 in the value.", "standard potential against the hydrogen electrode, in V": {"ωB97M-V": -0.78, "PBE0-D3(BJ)": -0.9, "r²SCAN-D4": -1.39}, "agreement": "The 3 methods agree in sign, and span 0.61, or 78% of ωB97M-V's value. They share the structures and the model of the water, whose errors aren't in that spread."}, {"model": "with no outer waters", "equation": "[TiF₂(OH)₃(H₂O)]⁻ + e⁻ ⇌ [TiF₂(OH)₃(H₂O)]²⁻", "known_error": "Against 76 potentials that were measured, or follow from measured constants, ωB97M-V's values with no outer waters were 0.47 V off on average (83% of their mean size), with a mean error of +0.43. The other methods' average misses were: PBE0-D3(BJ) 0.36, r²SCAN-D4 0.27, LC-ωPBE-D3(BJ) 0.44, CCSD(T) 0.29 (on 12). Between like-charged cases that differ only in the ion or the ligand, the 104 changes were off by 29% of their measured mean size, and 99% of the 83 of 0.2 V or more had the right sign. Within one oxidation state, the 46 changes were off by 18% of their measured mean size, and 100% of the 35 of 0.2 V or more had the right sign. The check of ωB97M-V, whose marks were 0.3 V, 50% and 85%, was missed. For the 4 with this case's charges, the mean error was +0.18. Too few have this ion or this ligand to give an error for those.", "standard potential against the hydrogen electrode, in V": {"ωB97M-V": -1.37, "PBE0-D3(BJ)": -1.73, "r²SCAN-D4": -2.2, "LC-ωPBE-D3(BJ)": -1.45}, "agreement": "The 4 methods agree in sign, and span 0.83, or 61% of ωB97M-V's value. They share the structures and the model of the water, whose errors aren't in that spread.", "in_another_continuum": {"ωB97M-V in C-PCM": -1.63}}], "free_energy's_parts_kJ_per_mol, with H₂ as the reductant": {"ωB97M-V energy in a vacuum": 1946.8, "ωB97M-V SMD solvation": -677.1, "the protons' cited hydration": -1112.5, "B3LYP-D4 nuclear motion, with spin and symmetry": -25.5, "total with no outer waters": 131.7, "ωB97M-V change to the model with outer waters": -56.9, "total with 12 outer waters": 74.8}, "species": [{"species": "[TiF₂(OH)₃(H₂O)]⁻", "spin": "singlet", "coordination_number": 6, "shape": "distorted octahedral", "opposite_each_other": ["F and OH", "F and OH", "H₂O and OH"], "bonds_to_the_centre": [{"donor": "F", "B3LYP-D4_lengths_Å": [1.89, 1.901], "ωB97M-V_bond_orders": [0.61, 0.58]}, {"donor": "OH", "B3LYP-D4_lengths_Å": [1.858, 1.892, 1.906], "ωB97M-V_bond_orders": [0.9, 0.81, 0.78]}, {"donor": "H₂O", "B3LYP-D4_lengths_Å": [2.483], "ωB97M-V_bond_orders": [0.15]}], "ωB97M-V_charges_e": {"Ti": 1.54, "F, on average": -0.61, "OH, on average": -0.47, "H₂O": 0.09}, "most_positive_proton": {"on": "O", "ωB97M-V_charge_e": 0.42, "B3LYP-D4_bond_length_Å": 0.97}, "ωB97M-V_levels_eV": {"highest filled": -10.556, "lowest empty": 0.734}, "ωB97M-V_dipole_D": 8.08, "ωB97M-V_SMD_solvation_energy_kJ_per_mol": -322.2, "B3LYP-D4_zero_point_energy_kJ_per_mol": 170.8, "symmetry_number": 1, "searched": {"relaxations by the learned potential": 528, "constitutions ranked by DFT": 28, "forms that DFT began to relax": 15}, "other_forms": [{"form": "[TiF₂(OH)₃]⁻", "spin": "singlet", "shape": "trigonal bipyramidal", "donors": {"F": 2, "OH": 3}, "free_energy_above_it_with_no_outer_waters_kJ_per_mol": {"ωB97M-V": -14.5, "PBE0-D3(BJ)": -19.3, "r²SCAN-D4": -12.6, "LC-ωPBE-D3(BJ)": -19.6}}, {"form": "[TiOF₂(OH)]⁻", "spin": "singlet", "shape": "tetrahedral", "donors": {"F": 2, "O": 1, "OH": 1}, "free_energy_above_it_with_no_outer_waters_kJ_per_mol": {"ωB97M-V": -14.7, "PBE0-D3(BJ)": -23.3, "r²SCAN-D4": -6.9, "LC-ωPBE-D3(BJ)": -28.9}}], "B3LYP-D4_harmonic_wavenumbers_cm⁻¹": "48 54 119 126 148 172 187 209 224 234 247 257 284 324 379 435 453 502 516 543 604 618 639 652 1568 3762 3797 3804 3818 3839", "B3LYP-D4_atoms_Å": "Ti 0.000 0.000 0.000; F 1.337 -1.011 -0.897; F -1.273 -1.300 -0.513; O 1.421 1.018 0.760; O -0.498 1.150 -1.372; O -1.105 0.565 1.428; O 0.590 -1.767 1.641; H 2.305 0.831 0.411; H -0.063 2.015 -1.427; H -0.702 0.914 2.236; H 0.811 -1.391 2.508; H 1.414 -2.177 1.334", "forms_compared_with_outer_waters": {"about": "Each is from its own search, and as DFT left it. Their free energies are by ωB97M-V and the learned potential's vibrations, and are unsure by about 10 kJ/mol. ", "forms": [{"form": "[TiF₂(OH)₃(H₂O)]⁻", "spin": "singlet", "shape": "octahedral", "donors": {"F": 2, "OH": 3, "H₂O": 1}, "free_energy_kJ_per_mol": 0}, {"form": "[TiF₂(OH)₃]⁻", "spin": "singlet", "shape": "trigonal bipyramidal", "donors": {"F": 2, "OH": 3}, "free_energy_kJ_per_mol": 2}]}, "its_clusters_with_outer_waters": [{"hydrogen_bonds_given_to_the_outer_waters": 5, "hydrogen_bonds_taken_from_them": 8, "ωB97M-V_charge_on_them_e": -0.2, "B3LYP-D4_bonds_to_the_centre_Å": {"F": [1.902, 2.019], "OH": [1.811, 1.824, 1.945], "H₂O": [2.506]}, "ωB97M-V_chemical_potential_less_that_with_no_outer_waters_kJ_per_mol": -2.9}], "the_first_cluster's_B3LYP-D4_atoms_Å": "Ti 0.000 0.000 0.000; F 1.009 -1.261 -1.211; F -1.394 -1.282 -0.174; O 1.763 0.736 0.366; O -0.563 1.105 -1.337; O -0.673 0.848 1.451; O 0.676 -1.752 1.659; H 2.480 0.473 -0.245; H -0.493 2.097 -1.247; H -0.382 0.835 2.400; H 1.485 -1.424 2.104; H 0.927 -2.567 1.167; O 1.681 3.372 0.848; H 1.775 2.394 0.677; H 2.541 3.755 0.621; O -4.031 -1.100 -3.132; H -4.419 -1.503 -3.923; H -3.636 -1.856 -2.622; O 0.175 0.660 4.047; H 1.098 0.450 3.783; H -0.249 -0.221 4.156; O 1.133 -3.749 -0.204; H 1.144 -2.938 -0.757; H 2.023 -4.124 -0.286; O 3.545 -0.441 -1.597; H 4.173 -1.050 -1.180; H 2.688 -0.917 -1.586; O -2.809 -3.033 -1.650; H -2.150 -3.456 -2.252; H -2.275 -2.434 -1.084; O -1.023 -1.860 3.820; H -0.454 -1.955 3.019; H -0.746 -2.574 4.413; O -0.919 -4.068 -3.392; H -0.469 -3.202 -3.584; H -0.267 -4.580 -2.890; O 2.554 -0.049 2.789; H 2.379 0.341 1.887; H 3.512 -0.016 2.926; O 0.246 -1.640 -3.794; H -0.479 -0.971 -3.875; H 0.579 -1.496 -2.883; O -1.702 0.307 -3.723; H -2.549 -0.154 -3.519; H -1.363 0.627 -2.854; O -0.305 3.764 -0.973; H 0.046 4.209 -1.759; H 0.451 3.731 -0.331"}, {"species": "[TiF₂(OH)₃(H₂O)]²⁻", "spin": "doublet", "spins_tried": ["doublet"], "ωB97M-V_⟨S²⟩": 0.751, "coordination_number": 6, "shape": "octahedral", "opposite_each_other": ["F and H₂O", "F and OH", "OH and OH"], "bonds_to_the_centre": [{"donor": "F", "B3LYP-D4_lengths_Å": [1.981, 2.028], "ωB97M-V_bond_orders": [0.48, 0.41]}, {"donor": "OH", "B3LYP-D4_lengths_Å": [2.002, 2.003, 2.053], "ωB97M-V_bond_orders": [0.59, 0.59, 0.51]}, {"donor": "H₂O", "B3LYP-D4_lengths_Å": [2.432], "ωB97M-V_bond_orders": [0.17]}], "ωB97M-V_charges_e": {"Ti": 1.36, "F, on average": -0.73, "OH, on average": -0.66, "H₂O": 0.08}, "ωB97M-V_spin_on_the_centre": 0.95, "most_positive_proton": {"on": "O", "ωB97M-V_charge_e": 0.418, "B3LYP-D4_bond_length_Å": 0.97}, "ωB97M-V_levels_eV": {"highest filled": -6.434, "lowest empty": 0.804}, "ωB97M-V_dipole_D": 12.19, "ωB97M-V_SMD_solvation_energy_kJ_per_mol": -999.4, "B3LYP-D4_zero_point_energy_kJ_per_mol": 165.3, "symmetry_number": 1, "searched": {"relaxations by the learned potential": 264, "constitutions ranked by DFT": 13, "forms that DFT began to relax": 14}, "other_forms": [{"form": "[TiF₂(OH)₃]²⁻", "spin": "doublet", "shape": "trigonal bipyramidal", "donors": {"F": 2, "OH": 3}, "free_energy_above_it_with_no_outer_waters_kJ_per_mol": {"ωB97M-V": -15.7, "PBE0-D3(BJ)": -22.9, "r²SCAN-D4": -18.8, "LC-ωPBE-D3(BJ)": -20.9}}], "B3LYP-D4_harmonic_wavenumbers_cm⁻¹": "73 96 106 127 140 165 180 212 215 219 226 231 244 250 350 360 398 428 432 442 492 523 526 594 1562 3763 3797 3823 3823 3842", "B3LYP-D4_atoms_Å": "Ti 0.000 0.000 0.000; F 1.960 0.283 0.030; F -0.333 1.945 -0.466; O 0.307 -1.975 0.469; O -0.220 -0.422 -1.945; O -0.397 0.469 1.906; O -2.407 -0.347 -0.028; H -2.718 -0.654 0.838; H -0.134 -1.360 -2.166; H -0.503 -2.498 0.552; H -0.341 -0.273 2.523; H -2.653 -1.053 -0.647", "forms_compared_with_outer_waters": {"about": "Each is from its own search, and as DFT left it. Their free energies are by ωB97M-V and the learned potential's vibrations, and are unsure by about 10 kJ/mol. ", "forms": [{"form": "[TiF₂(OH)₃(H₂O)]²⁻", "spin": "doublet", "shape": "octahedral", "donors": {"F": 2, "OH": 3, "H₂O": 1}, "free_energy_kJ_per_mol": 0}, {"form": "[TiF₂(OH)₃]²⁻", "spin": "doublet", "shape": "trigonal bipyramidal", "donors": {"F": 2, "OH": 3}, "free_energy_kJ_per_mol": 3}]}, "its_clusters_with_outer_waters": [{"hydrogen_bonds_given_to_the_outer_waters": 4, "hydrogen_bonds_taken_from_them": 9, "ωB97M-V_charge_on_them_e": -0.61, "B3LYP-D4_bonds_to_the_centre_Å": {"F": [2.009, 2.076], "OH": [1.971, 2.017, 2.056], "H₂O": [2.343]}, "ωB97M-V_chemical_potential_less_that_with_no_outer_waters_kJ_per_mol": -66.9}], "the_first_cluster's_B3LYP-D4_atoms_Å": "Ti 0.000 0.000 0.000; F 1.864 0.649 0.376; F -0.625 1.964 -0.244; O 0.551 -1.970 0.209; O 0.318 -0.088 -1.990; O -0.632 0.120 1.864; O -2.160 -0.702 -0.576; H -2.739 -1.127 0.100; H 0.291 0.764 -2.458; H -0.121 -2.575 -0.137; H -0.376 -0.634 2.423; H -2.121 -1.292 -1.359; O 0.588 -2.433 2.840; H 0.589 -2.326 1.844; H -0.074 -3.117 3.016; O 4.083 -0.766 0.797; H 3.268 -0.214 0.716; H 3.794 -1.630 0.423; O 2.166 -1.810 -2.940; H 2.548 -2.213 -2.131; H 1.520 -1.132 -2.593; O -0.087 2.820 -2.685; H -0.324 2.584 -1.754; H -0.936 2.909 -3.141; O -3.153 2.584 0.168; H -2.207 2.356 -0.024; H -3.658 2.157 -0.540; O -3.106 0.886 2.425; H -2.150 0.618 2.277; H -3.269 1.514 1.687; O 3.223 1.975 -1.573; H 2.674 1.533 -0.889; H 4.071 1.485 -1.534; O 5.524 0.340 -1.235; H 6.289 0.800 -0.858; H 5.073 -0.089 -0.461; O 2.881 -2.893 -0.454; H 1.953 -2.591 -0.167; H 2.923 -3.845 -0.280; O -1.498 -1.752 -3.039; H -0.986 -2.567 -3.228; H -0.797 -1.105 -2.744; O -3.798 -1.556 1.461; H -3.679 -0.658 1.872; H -4.730 -1.596 1.200; O 0.391 -3.805 -3.529; H 1.083 -3.108 -3.378; H 0.468 -4.037 -4.466"}], "run_times": ["a search by a learned potential (OrbMol-v2, with a cheap continuum), with single points by B3LYP-D4 in C-PCM water in PySCF, 2 runs (3 to 12 atoms): 18 to 100 s each on 8 vCPUs (AMD EPYC).", "relaxation of the likeliest forms by B3LYP-D4 in C-PCM water, in PySCF, 4 runs (12 atoms): 186 to 544 s each on 8 vCPUs (AMD EPYC, Intel Xeon).", "a search by a learned potential (OrbMol-v2, with a cheap continuum), with single points and forces by B3LYP-D4 in C-PCM water in PySCF, 2 runs (12 to 15 atoms): 135 to 158 s each on 8 vCPUs (AMD EPYC, Intel Xeon).", "a search by a learned potential (OrbMol-v2, with a cheap continuum and a closed-shell stand-in for the centre), with single points by B3LYP-D4 in C-PCM water in PySCF (9 atoms): 72 s on 8 vCPUs (AMD EPYC).", "relaxation of the likeliest forms by B3LYP-D4 in C-PCM water, in PySCF, 2 runs (3 to 9 atoms): 17 to 191 s each on 4 vCPUs (AMD EPYC).", "a search by a learned potential (OrbMol-v2, with a cheap continuum and a closed-shell stand-in for the centre), with single points and forces by B3LYP-D4 in C-PCM water in PySCF, 2 runs (12 to 15 atoms): 147 to 173 s each on 8 vCPUs (AMD EPYC, Intel Xeon).", "vibrations by B3LYP-D4 in C-PCM water, in PySCF, 6 runs (2 to 12 atoms): 5 to 392 s each on 4 vCPUs (AMD EPYC, Intel Xeon).", "def2-TZVPD single points in PySCF, in four functionals in SMD water, and in ωB97M-V also in C-PCM and a vacuum, 10 runs (2 to 12 atoms): 5 to 324 s each on 4 vCPUs (AMD EPYC, Intel Xeon).", "a search for forms with more bound waters by a learned potential (OrbMol-v2, with a cheap continuum), with single points by B3LYP-D4 in C-PCM water in PySCF (15 atoms): 41 s on 8 vCPUs (AMD EPYC).", "a search of outer waters by a learned potential (OrbMol-v2, with a cheap continuum), 4 runs (45 to 48 atoms): 392 to 969 s each on 32 vCPUs (AMD EPYC, Intel Xeon).", "relaxation with outer waters by B3LYP-D4 in C-PCM water, in PySCF, 8 runs (45 to 48 atoms): 478 to 3,196 s each on 16 vCPUs (AMD EPYC, Intel Xeon).", "a search of outer waters by a learned potential (OrbMol-v2, with a cheap continuum), with a closed-shell stand-in for the centre, 4 runs (45 to 48 atoms): 560 to 1,102 s each on 32 vCPUs (AMD EPYC, Intel Xeon).", "def2-TZVPD single points in PySCF, in three functionals in SMD water, 4 runs (45 to 48 atoms): 780 to 1,422 s each on 16 vCPUs (AMD EPYC, Intel Xeon).", "vibrations with outer waters by B3LYP-D4 in C-PCM water, in PySCF, 4 runs (48 atoms): 1,532 to 2,113 s each on 32 vCPUs (AMD EPYC, Intel Xeon).", "vibrations by B3LYP-D4 in C-PCM water, in PySCF (12 atoms): 99 s on 16 vCPUs (AMD EPYC).", "relaxation by B3LYP-D4 in C-PCM water, in PySCF (2 atoms): 17 s on 4 vCPUs (AMD EPYC)."]}